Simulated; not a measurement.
{"formula": "Cs2KGaP2", "space_group": "Ibam", "property": "spin–orbit splittings at the band edges", "method": {"name": "r²SCAN with spin–orbit coupling", "program": "dft", "known_error": "In our tests on 11 semiconductors with no atom heavier than tellurium, r²SCAN's split-off energies were typically 5% under the measured ones (in Carrier and Wei, arXiv:cond-mat/0403409), while its gaps are usually too narrow, and its spin splittings have had only one test against measurement (Sakano et al., arXiv:1205.3005)."}, "notes": ["The bands, and so the gap, were made self-consistent with spin–orbit coupling, with no atom moved.", "The crystal has an inversion, which with time reversal keeps every level twofold, so no band's spins are split.", "Coordinates of k are in the reciprocal axes of the conventional cell.", "The remaining notes are on the crystal's structure and ground state.", "The gap in r²SCAN+rVV10 is typically 20 to 30% too narrow, by our tests."], "structure": {"cell": {"a": 7.425, "b": 15.434, "c": 6.613}, "sites": [["Cs", "8j", 0.2425, 0.3249, 0], ["K", "4a", 0, 0, 0.25], ["Ga", "4b", 0.5, 0, 0.25], ["P", "8j", 0.1762, 0.5824, 0]], "relaxed_in": "r²SCAN+rVV10", "starting_structure": "a calculated one from the Alexandria database"}, "values": {"r²SCAN_gap_without_the_coupling_eV": 1.5, "r²SCAN_gap_with_the_coupling_eV": 1.5, "valence_top_at": "near k = (0, 0.5, 0)", "conduction_bottom_at": "Γ", "valence_spin_splitting_meV": 0, "valence_spin_splitting_coefficient_α_eV_Å": 0, "conduction_spin_splitting_meV": 0, "conduction_spin_splitting_coefficient_α_eV_Å": 0}, "ground_state": {"method": "r²SCAN+rVV10", "program": "dft", "energy_above_hull_meV_per_atom": 5, "magnetic_order": "none"}, "notes_on_the_results": {"notes": ["Without the coupling, neither edge is a threefold level that lies clear of the other bands, so no split-off energy is given."]}, "run_times": {"this_property": ["r²SCAN single point, 2 runs (12 atoms): 12 s (32 k-points) and 25 s (120 k-points) on 4 vCPUs (Intel Xeon).", "r²SCAN single point with band energies (12 atoms, 32 k-points, bands at 61 k-points): 10 s on 16 vCPUs (Intel Xeon).", "r²SCAN single point with band energies (12 atoms, 32 k-points, bands at 29 k-points): 23 s on 4 vCPUs (Intel Xeon).", "r²SCAN+SOC single point with band energies (12 atoms, 32 k-points, with a search for the band edges over many further k-points): 8 s on 16 vCPUs (AMD EPYC).", "Together these used 8.8 vCPU-minutes."]}}